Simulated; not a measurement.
{"formula": "Sr2Cu2TeO6Br2", "space_group": "P2_1/c", "property": "orbital make-up of the electronic states", "method": {"name": "r²SCAN+U (U = 3 eV on Cu), with Löwdin's projections of the states", "program": "our DFT code", "known_error": "In our tests on eleven compounds of Cr to Ni, VASP's U, which acts on other orbitals than our DFT code's, gave the d states 1 to 9 points more of the valence edge, in one made the lowest empty state another band's, and moved the d states' centre up by up to 0.4 eV and the anion's p down by up to 0.6 in the five where those were compared, while another choice of orbitals often changes a share by 10 to 60% of itself."}, "notes": ["Our DFT code projects the states on free atoms' orbitals, made orthogonal by Löwdin's method, and our own script averages over energy, so counts and shares are approximate.", "A shell's centre is the mean energy of the middle 80% of its filled states, over all its element's atoms, and its marks are the means around their 10% and 90% points. Its count includes its share of the bonds, so a formally empty shell has one too.", "What a shell has below the lowest energy that is counted, as in the 2s bands of N, O and F, is left out, so its count can be short.", "Energies are from the valence-band top, and states are counted down to −12 eV, or −17 for Te 5s. A shell may have gaps between its marks, so its centre is a mean and needn't be a level. Weight in a distant band can pull a mark far out, and the centre too.", "The U lowers the filled states of the shell that it acts on and raises the empty ones, so these figures depend on its size.", "The shares of the highest filled and the lowest empty state are means over any states that are degenerate with them. Those within 0.3 eV can differ, since a flatter band nearby can outweigh that state.", "The rest of the states lies in shells that aren't named, such as most elements' outer s, or in no orbital, as between the atoms. Most metals' empty p shells aren't projected on, so their neighbours' counts and shares take in part of that weight.", "The empty d shell of Sr is projected on for the shares, and not for the counts.", "The d shell of Sr is wide enough to take in part of the neighbours' states, so its weight in the filled states can be too high.", "These states are calculated without spin–orbit coupling, which would split Br 4p and Te 5p.", "The remaining notes are on the crystal's structure and ground state.", "In our tests on ten oxides and oxychlorides of divalent Cu, the gap in r²SCAN with a U missed measured ones by 0.4 eV on average, and was from 1.0 too narrow to 0.4 too wide.", "r²SCAN+U can choose the wrong magnetic order, or give one to a crystal that really has none."], "caution": "The crystal's structure or ground state is in some doubt; see the notes after the results.", "values": {"filled_shells": {"Cu 3d": {"electrons_per_atom": 9.2, "centre_eV": -3.28, "lower_mark_eV": -5.3, "upper_mark_eV": -1.2}, "Te 5s": {"electrons_per_atom": 0.7, "centre_eV": -9.55, "lower_mark_eV": -9.7, "upper_mark_eV": -7.6}, "Te 5p": {"electrons_per_atom": 1.2, "centre_eV": -5.51, "lower_mark_eV": -6.6, "upper_mark_eV": -2.9}, "Br 4p": {"electrons_per_atom": 5.7, "centre_eV": -1.33, "lower_mark_eV": -2.4, "upper_mark_eV": -0.6}, "O 2p": {"electrons_per_atom": 5.1, "centre_eV": -2.75, "lower_mark_eV": -5.9, "upper_mark_eV": -0.6}}, "shares_within_0.3_eV_of_the_valence_band_top_percent": {"O 2p": 64, "Cu 3d": 21, "Br 4p": 11, "Sr 4d": 1, "the rest": 3}, "shares_within_0.3_eV_of_the_conduction_band_bottom_percent": {"Cu 3d": 63, "O 2p": 30, "Te 5p": 1, "the rest": 5}, "shares_of_the_highest_filled_state_percent": {"O 2p": 64, "Cu 3d": 21, "Br 4p": 12, "Sr 4d": 1, "the rest": 2}, "shares_of_the_lowest_empty_state_percent": {"Cu 3d": 65, "O 2p": 27, "Te 5p": 1, "Sr 4d": 1, "the rest": 5}}, "structure": {"cell": {"a": 9.47, "b": 5.205, "c": 9.401, "beta": 95.13}, "sites": [["Sr", "4e", 0.276, 0.103, 0.6824], ["Cu", "4e", 0.0801, 0.5159, 0.865], ["Te", "2a", 0, 0, 0], ["Br", "4e", 0.3874, 0.6126, 0.8368], ["O", "4e", 0.0342, 0.164, 0.1861], ["O", "4e", 0.1159, 0.7032, 0.0461], ["O", "4e", 0.1623, 0.1877, 0.9421]], "relaxed_in": "r²SCAN+U (U = 3 eV on Cu)", "starting_structure": "a measured one from the Crystallography Open Database"}, "ground_state": {"method": "r²SCAN+U", "program": "our DFT code", "energy_above_hull_meV_per_atom": 0, "magnetic_order": "antiferromagnetic"}, "notes_on_the_results": {"notes": ["The remaining notes are on the crystal's structure and ground state.", "The electrons with a U may settle in several states, and this is the lowest that a search found in this cell."]}, "run_times": {"this_property": ["Our DFT code, r²SCAN+U single point with density of states, 2 runs (26 atoms, 45 k-points, 396-point k-mesh for the density of states, spin-polarised): 3.9 to 4.4 min each on 16 vCPUs (AMD EPYC).", "Of these, the runs added for the analysis of the shells (methods run: r²SCAN+U) used 63 vCPU-minutes.", "Of these, the runs added for the analysis of the band edges (methods run: r²SCAN+U) used 70 vCPU-minutes.", "A calculation may also rest on runs that weren't added for it."]}}